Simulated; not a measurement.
{"formula": "Tl2CdGeBr6", "space_group": "R3", "property": "spin–orbit splittings at the band edges", "method": {"name": "r²SCAN with spin–orbit coupling", "program": "dft", "known_error": "In our tests on 11 semiconductors with no atom heavier than tellurium, r²SCAN's split-off energies were typically 5% under the measured ones (in Carrier and Wei, arXiv:cond-mat/0403409), while its gaps are usually too narrow, and its spin splittings have had only one test against measurement (Sakano et al., arXiv:1205.3005)."}, "notes": ["The bands, and so the gap, were made self-consistent with spin–orbit coupling, with no atom moved.", "Coordinates of k are in the reciprocal axes of the conventional cell.", "The remaining notes are on the crystal's structure and ground state.", "Without spin–orbit coupling, the gap in r²SCAN+rVV10 of a halide of Tl or Pb is typically about 10% too narrow."], "values": {"r²SCAN_gap_without_the_coupling_eV": 1.94, "r²SCAN_gap_with_the_coupling_eV": 1.93, "valence_top_at": "near k = (0.01, 0.5, 0.98)", "conduction_bottom_at": "zone-boundary point k = (0.5, 0, 0.5)", "valence_spin_splitting_meV": 1, "valence_spin_splitting_coefficient_α_eV_Å": "under 0.05", "conduction_spin_splitting_meV": 0, "conduction_spin_splitting_coefficient_α_eV_Å": "under 0.05"}, "structure": {"cell": {"a": 7.702, "c": 18.269}, "sites": [["Tl", "3a", 0, 0, 0], ["Tl", "3a", 0, 0, 0.4978], ["Cd", "3a", 0, 0, 0.7359], ["Ge", "3a", 0, 0, 0.236], ["Br", "9b", 0.0938, 0.3364, 0.8156], ["Br", "9b", 0.095, 0.7573, 0.3157]], "relaxed_in": "r²SCAN+rVV10", "starting_structure": "a calculated one from the Alexandria database"}, "ground_state": {"method": "r²SCAN+rVV10", "program": "dft", "energy_above_hull_meV_per_atom": 53, "magnetic_order": "none"}, "notes_on_the_results": {"notes": ["Without the coupling, neither edge is a threefold level that lies clear of the other bands, so no split-off energy is given.", "Spins at the valence edge: the band's two branches lie within 1 meV of each other. Near the zone-boundary point k = (0, 0.5, 1) they have no splitting that is linear in k, or one with a coefficient under 0.05 eV Å. The fit gives about 0.036, which is too small to be resolved here.", "Spins at the conduction edge: the band's two branches lie within 1 meV of each other. Near the zone-boundary point k = (0.5, 0, 0.5) they have no splitting that is linear in k, or one with a coefficient under 0.05 eV Å. The fit gives about 0.022, which is too small to be resolved here."]}, "run_times": {"this_property": ["r²SCAN single point, 2 runs (10 atoms): 9 s (3×3×3 k-mesh) and 20 s (5×5×5 k-mesh) on 4 vCPUs (Intel Xeon).", "r²SCAN single point with band energies, 3 runs (10 atoms, 3×3×3 k-mesh): from 20 s (bands at 15 k-points) to 35 s (bands at 45 k-points) on 4 vCPUs (Intel Xeon), summing to 85 s.", "r²SCAN+SOC single point with band energies (10 atoms, 3×3×3 k-mesh, with a search for the band edges over many further k-points): 65 s on 16 vCPUs (Intel Xeon).", "Together these used 25 vCPU-minutes."]}}